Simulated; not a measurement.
{"formula": "BaAg3Ga", "space_group": "Imma", "property": "relaxed structure and formation energy", "method": {"name": "r²SCAN", "program": "dft", "known_error": "On alloys and other crystals with few anions or none in our tests, it missed measured formation enthalpies by 0.05 eV per atom and volumes by 1.5% on average. Its competing phases and elements may have used any of our builds. Put on one zero, their energies agreed within 0.13 meV per atom in nine of ten, but about one magnetic run in fifty ended in another state."}, "notes": ["A learned potential took the relaxation's first steps, and DFT finished it. No distortion of lower symmetry was looked for, except any that an order of spins or orbitals brings, so the crystal may be unstable against one.", "The hull is built from a list of measured and predicted phases of these elements, in the same method. Most of those were relaxed by a learned potential and then loosely by DFT, which in a few left the potential's cell as it was.", "In our tests the cohesive energies of 22 transition metals missed by 0.4 eV per atom on average, and a compound carries its elements' errors in proportion.", "The states at the Fermi level are averaged over about 0.1 eV.", "A label such as Ag1 counts that element's sites, in the structure's order.", "The formation energy is relative to bcc Ba, fcc Ag and α-Ga."], "structure": {"cell": {"a": 6.27, "b": 9.87, "c": 8.088}, "sites": [["Ba", "4e", 0, 0.25, 0.429], ["Ag", "4e", 0, 0.25, 0.8971], ["Ag", "8g", 0.25, 0.5436, 0.25], ["Ga", "4a", 0, 0, 0]], "relaxed_in": "r²SCAN", "before_relaxation": {"source": "a calculated one from the Alexandria database", "space_group": "Imma", "cell": {"a": 6.318, "b": 9.948, "c": 8.225}, "sites": [["Ba", "4e", 0, 0.25, 0.4332], ["Ag", "4e", 0, 0.25, 0.8935], ["Ag", "8g", 0.25, 0.5395, 0.25], ["Ga", "4a", 0, 0, 0]]}}, "values": {"formation_energy_eV_per_atom": -0.219, "energy_above_hull_meV_per_atom": 54, "cohesive_energy_eV_per_atom": 2.92, "band_gap_eV": 0.0, "states_at_fermi_level_per_eV_per_atom": 0.37, "unenhanced_sommerfeld_coefficient_mJ_per_K2_per_mol_of_atoms": 0.86, "density_g_per_cm3": 7.04, "volume_Å3_per_atom": 25.03, "magnetic_order": "none", "dimensions_of_bonding": 3, "is_polar": false, "nearest_neighbours_Å": {"Ag–Ga": 2.59, "Ba–Ag": 3.44}, "neighbours": {"Ba": "12 Ag (11 at 3.44 to 3.79 and 1 at 4.30 Å), 6 Ga (4 at 4.03 and 2 at 4.26 Å) and 2 Ba at 4.27 Å", "Ag1": "2 Ga at 2.60 Å, 4 Ag at 2.83 Å and 4 Ba (2 at 3.44, 1 at 3.79 and 1 at 4.30 Å) [2 more Ag at 3.94 Å]", "Ag2": "2 Ga at 2.59 Å, 4 Ag (2 at 2.83 and 2 at 3.13 Å) and 4 Ba (2 at 3.60 and 2 at 3.65 Å)", "Ga": "6 Ag (4 at 2.59 and 2 at 2.60 Å)"}, "lowest_mixture_of_other_formulas": [{"formula": "BaAg5", "space_group": "P6/mmm", "share_of_atoms": 0.686, "formation_energy_eV_per_atom": -0.164, "structure_is_from": "the Materials Project"}, {"formula": "BaGa2", "space_group": "P6/mmm", "share_of_atoms": 0.171, "formation_energy_eV_per_atom": -0.577, "structure_is_from": "the Materials Project"}, {"formula": "BaAgGa3", "space_group": "Cmcm", "share_of_atoms": 0.143, "formation_energy_eV_per_atom": -0.433, "structure_is_by_analogy": true}], "energy_above_that_mixture_meV_per_atom": 54}, "notes_on_the_results": {"notes": ["Another structure of this formula, one from Alexandria in space group Fmm2, lies 24 meV per atom below the crystal. That structure has a formation energy of −0.243 eV per atom and 24.1 Å³ per atom, and is listed with 5 atoms in its primitive cell. On its own mesh of k-points, that structure's gap is zero in r²SCAN.", "No lower state came from starting with parallel spins."]}, "run_times": {"relaxation_and_ground_state": ["The learned potential PET-MAD, first guess at the structure, which DFT may not use (10 atoms): 8 s on 4 vCPUs (AMD EPYC).", "r²SCAN single point, 5 runs (10 atoms): from 9 s (144 k-points, light settings) to 27 s (144 k-points, spin-polarised, light settings) on 4 vCPUs (Intel Xeon), summing to 1.7 min.", "r²SCAN relaxation (10 atoms, 144 k-points, 5 steps): 7 s on 16 vCPUs (AMD EPYC).", "r²SCAN single point with band energies (10 atoms, 192 k-points, bands at 163 k-points): 23 s on 16 vCPUs (Intel Xeon).", "Together these used 15 vCPU-minutes."]}}